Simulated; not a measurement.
{"formula": "Yb3Rh4Ge13", "space_group": "Pm-3n", "property": "orbital make-up of the electronic states", "method": {"name": "r²SCAN, with Löwdin's projections of the states", "program": "our DFT code", "known_error": "In our tests on 61 crystals, our DFT code and VASP agreed within 0.05 eV on a centre and 1 point on a share nine times in ten, but another choice of orbitals often changes a share by 10 to 60% of itself, and typically moves a centre by 0.1 eV, or by 0.3 for an early metal's d and 0.7 for a metal's p."}, "notes": ["Our DFT code projects the states on free atoms' orbitals, made orthogonal by Löwdin's method, and our own script averages over energy, so counts and shares are approximate.", "A shell's centre is the mean energy of the middle 80% of its filled states, over all its element's atoms, and its marks are the means around their 10% and 90% points. Its count includes its share of the bonds, so a formally empty shell has one too.", "Energies are from the Fermi level, and states are counted down to −12 eV, or −17 for Yb 5d, Ge 4s and Ge 4p. A shell may have gaps between its marks, so its centre is a mean and needn't be a level. Weight in a distant band can pull a mark far out, and the centre too.", "Densities of states are of both spins, and are converged to about 5%, except beside narrow peaks and in dips. Those at the Fermi level are averaged over about 0.1 eV, so beside a steep edge they take in its tail.", "The rest of the states lies in shells that aren't named, such as most elements' outer s, or in no orbital, as between the atoms. Most metals' empty p shells aren't projected on, so their neighbours' counts and shares take in part of that weight.", "The d shell of Yb is wide enough to take in part of the neighbours' states, so its weight in the filled states and at the Fermi level can be too high.", "These states are calculated without spin–orbit coupling, which would split Yb 4f.", "The remaining notes are on the crystal's structure and ground state.", "r²SCAN binds trivalent Yb too weakly, by about 0.6 eV for each Yb atom beyond its usual error, and divalent YbCl₂ by 0.4, in our tests against measurement. It also puts Yb's filled 4f levels too high, which narrows the gap of a compound of divalent Yb or closes it."], "caution": "The crystal's structure or ground state is in some doubt; see the notes after the results.", "values": {"filled_shells": {"Yb 5d": {"electrons_per_atom": 2.1, "centre_eV": -4.75, "lower_mark_eV": -10.2, "upper_mark_eV": -0.9}, "Yb 4f": {"electrons_per_atom": 13.7, "centre_eV": -0.38, "lower_mark_eV": -0.6, "upper_mark_eV": -0.2}, "Rh 4d": {"electrons_per_atom": 8.3, "centre_eV": -3.39, "lower_mark_eV": -5.5, "upper_mark_eV": -1.6}, "Ge 4s": {"electrons_per_atom": 1.4, "centre_eV": -8.46, "lower_mark_eV": -11.2, "upper_mark_eV": -3.1}, "Ge 4p": {"electrons_per_atom": 2.5, "centre_eV": -3.46, "lower_mark_eV": -8.1, "upper_mark_eV": -0.8}}, "states_at_the_fermi_level_per_eV_per_atom": 0.54, "mean_states_per_eV_per_atom_in_ranges_from_the_fermi_level": {"−1.5 to 0 eV": 1.77, "−0.3 to 0 eV": 2.22, "0 to 0.3 eV": 0.45, "0 to 1.5 eV": 0.33}, "shares_at_the_fermi_level_percent": {"Ge 4p": 40, "Yb 4f": 33, "Rh 4d": 10, "Ge 4s": 7, "Yb 5d": 7, "the rest": 3}, "states_at_the_fermi_level_per_eV_per_atom_of_its_element": {"Yb 5d": 0.25, "Yb 4f": 1.19, "Rh 4d": 0.26, "Ge 4s": 0.06, "Ge 4p": 0.33}}, "structure": {"cell": {"a": 8.958}, "sites": [["Yb", "6c", 0.25, 0, 0.5], ["Rh", "8e", 0.25, 0.25, 0.25], ["Ge", "2a", 0, 0, 0], ["Ge", "24k", 0, 0.1449, 0.3038]], "relaxed_in": "r²SCAN", "starting_structure": "a calculated one from the Materials Project"}, "ground_state": {"method": "r²SCAN", "program": "our DFT code", "energy_above_hull_meV_per_atom": 64, "magnetic_order": "none"}, "notes_on_the_results": {"notes": ["Within 1.5 eV of the Fermi level the density of states, per eV and atom and averaged over about 0.1 eV, is highest (6.38) at −0.40 eV. It stays above half of that from −0.53 to −0.23 eV. Within 1.5 eV of the Fermi level it is lowest (0.23) at +0.55 eV.", "The remaining notes are on the crystal's structure and ground state.", "Spin–orbit coupling takes the ground state's density of states at the Fermi level from 0.54 to 1.02 per eV per atom. So large a change may come from a sharp peak, and is then unreliable."]}, "run_times": {"this_property": ["Our DFT code, r²SCAN single point with density of states (40 atoms, 4×4×4 k-mesh, 8×8×8 k-mesh for the density of states): 2.7 min on 16 vCPUs (Intel Xeon)."]}}